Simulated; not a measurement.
{"fragment": "BHOC(CF3)(CHC(CF3)(O))", "formula": "BC5H2O2F6", "face": "Rh(211)", "about": "Part of a network of reactions for the thermal atomic layer deposition of Rh on itself. The slab was cut from the crystal at rev-vdW-DF2's lattice (a = 3.811 Å), and is 8.4 Å thick, with its lowest 50% of atoms held. It has (111) terraces three atoms wide, between (100) steps. In rev-vdW-DF2's tests of this slab with Cl, CO and an adatom, a finer k-mesh than the energies' moved an energy of adsorption by up to 0.02 eV (1.3%), a wider cell (where the site was the same) by 0.006 eV (0.4%), and more held layers by 0.03 eV (1.7%), where the percentages are of those energies' mean size. The clean slab has no moment in rev-vdW-DF2, but r²SCAN+rVV10 has a magnetic state that is 2 meV an atom lower, which isn't used.", "method": "Plane-wave PAW DFT. rev-vdW-DF2 made the structures and vibrations, from starts that learned potentials proposed, and r²SCAN+rVV10, optB88-vdW and RPBE are single points on those structures. optB88-vdW is close kin to rev-vdW-DF2, so their agreement shows little, and RPBE has no dispersion, so it binds large fragments too weakly. A star marks what is adsorbed. Each fragment is alone in its cell on a clean face, where a film that grows is crowded and rough. Energies are electronic, with no zero-point energy unless they say so. The slab is Rh120, with its lowest 60 atoms held, in a cell of 1.78 nm² by 25 Å, with a dipole correction. Its k-mesh is 2×2 shifted for structures and 2×2 shifted for energies, which are extrapolated from a Gaussian smearing of 0.2 eV. Each energy had a search for lower electronic states. rev-vdW-DF2's also tested for a magnet, and the other methods have spin only where it found one. Free molecules and solids were relaxed in rev-vdW-DF2 too, in cells and meshes of their own, and each method has one cutoff for them and the slab. Atoms count as bonded within 1.22 times the sum of their covalent radii plus 0.1 Å, and hollows of different stacking aren't told apart. Wavenumbers are with the slab held still, so by the reduced mass the stretch of a bond to one of its atoms is too low, by up to about half where that atom is much the lighter.", "search": "The learned potential PET-MAD relaxed 112 starts, which were made by docking it at random sites. It then tried 96 changes to the lowest. Another learned potential relaxed 144 more starts. DFT relaxed 4 of the proposed structures.", "known_errors": ["Against 9 binding energies of H, O and small molecules on Ru, Rh and Ir, derived from measurements, the mean absolute error was 0.33 eV (29% of the mean size) in rev-vdW-DF2, 0.49 (43%) in r²SCAN+rVV10, 0.33 (29%) in optB88-vdW and 0.29 (25%) in RPBE. In rev-vdW-DF2, all of them were too strong. RPBE's error is mostly that of NH₃ and two alkanes, which it binds too weakly or not at all. In rev-vdW-DF2, 7 differences between them of over 0.2 eV (0.61 on average) were 25% off, and 100% had the right sign. So rev-vdW-DF2 missed our pass mark (0.2 eV and 25%, with differences under 50% off and 85% right in sign). Trends between faces are barely tested. No measured case had a halogen, a precursor or a large ligand, or was on Mo or a compound.", "A random 75 early fragments were searched again, about three times as hard and from another seed. In rev-vdW-DF2 that found a state over 0.1 eV lower (3% of a mean formation energy) in 6 of them, by at most 0.8 eV. The larger ones among them had had about 50 to 65 starts on PET-MAD, where later ones have 112."], "first_starts_that_became_something_else_on_PET-MAD": {"BOC(CF3)(CHC(CF3)(O))* + H*": 43, "cyclo[BC(CF3)(CHC(CF3)(O))O]* + H*": 4, "cyclo[BHOC(CF3)CHC(CF3)O]*": 2, "cyclo[BHC(CF3)(O)CHC(CF3)O]*": 1, "others": 7}, "formation_energy_eV": {"reaction": "BH3(g) + 2 H2O(g) + 5 CH4(g) + 6 HF(g) → BHOC(CF3)(CHC(CF3)(O))* + 15.5 H2(g)", "rev-vdW-DF2": 5.55, "r²SCAN+rVV10": 5.67, "optB88-vdW": 5.44, "RPBE": 9.38, "range": "3.94 eV, 61% of their mean size (0.23 eV without RPBE)", "signs": "agree"}, "in_rev-vdW-DF2": {"bonded": "B to 3 Rh; H to 2 Rh; C to 1 Rh (×3); O to 1 Rh", "bonds_to_the_slab_Å": {"B1–Rh(s)": [2.06, 2.23, 2.49], "H2–Rh(s)": [1.85, 1.88], "C4–Rh(s)": [2.12], "C5–Rh(s)": [2.16], "C7–Rh(s)": [2.19], "O8–Rh(s)": [2.0]}, "own_bonds_Å": {"B1–H2": 1.52, "B1–O3": 1.39, "O3–C4": 1.47, "C4–C5": 1.5, "C5–C7": 1.44, "C7–O8": 1.33, "C7–C9": 1.53, "C9–F10": 1.35, "C9–F11": 1.35, "C9–F12": 1.36, "C4–C13": 1.54, "C13–F14": 1.36, "C13–F15": 1.36, "C13–F16": 1.35}, "bader_charge_e": -0.73, "bader_charges_e": {"B1": 1.06, "O3": -1.26, "C4": 0.35, "C5": -0.08, "C7": 0.62, "O8": -0.97, "C9": 1.75, "F10": -0.63, "F11": -0.61, "F12": -0.64, "C13": 1.75, "F14": -0.65, "F15": -0.61, "F16": -0.64}, "work_function_eV": {"clean": 5.14, "with_it": 5.59}, "d_band_centre_of_the_bonded_atoms_when_clean_eV": -1.72, "largest_move_of_a_slab_atom_Å": 0.19, "wavenumbers_cm-1": "40 45 48 51 64 76 107 139 177 205 222 239 245 287 296 346 373 379 432 444 461 484 508 522 541 574 597 651 677 683 746 781 842 869 882 985 1048 1056 1071 1078 1099 1113 1166 1173 1196 1280 1367 3041", "poses_and_their_eV_above_it_on_the_structures_mesh": [["B to 3 Rh; H to 2 Rh; C to 1 Rh (×3); O to 1 Rh", 0.0], ["B to 3 Rh; H to 1 Rh; C to 1 Rh (×3); O to 1 Rh", 0.07], ["B to 4 Rh; H to 2 Rh; C to 1 Rh (×3); O to 1 Rh", 0.09]], "structure_Å": "B1 0.00 0.00 0.40; H2 -0.03 -1.52 0.47; O3 0.85 0.45 1.41; C4 1.49 1.78 1.38; C5 2.91 1.55 1.82; H6 3.07 0.58 2.30; C7 3.90 2.55 2.10; O8 3.75 3.87 1.99; C9 5.07 2.18 3.03; F10 6.21 2.80 2.66; F11 4.79 2.56 4.30; F12 5.31 0.85 3.04; C13 0.66 2.64 2.35; F14 -0.68 2.53 2.11; F15 0.86 2.23 3.63; F16 0.97 3.95 2.29; Rh(s) -0.03 0.91 -1.45; Rh(s) 0.54 -1.73 -1.31; Rh(s) -2.14 0.46 0.01; Rh(s) -1.70 -2.18 0.05; Rh(s) 1.78 2.60 -0.56; Rh(s) 4.19 1.74 0.08; Rh(s) 3.72 4.41 0.07"}, "doubts": ["Some of these results are doubtful; see the notes after them."], "notes_on_the_results": {"doubts": ["In DFT 1 of its 4 starts didn't stay whole, and the lowest of those became BOC(CF3)(CHC(CF3)(O))* + H*, so this minimum may be a high and short-lived one, whose energy is no guide to how strongly the face binds it."]}, "run_times": ["a search for a fragment's poses with the learned potential PET-MAD (136 atoms): 1,289 s on 16 vCPUs (AMD EPYC).", "relaxations with a learned potential, and not DFT (136 atoms): 28 s on one shared H100.", "rev-vdW-DF2 relaxation of a slab, 5 runs (120 to 136 atoms): 124 to 1,102 s each on 16 vCPUs (AMD EPYC, Intel Xeon).", "rev-vdW-DF2 single point on a slab, with a search for lower electronic states, 3 runs (120 to 136 atoms): 351 to 678 s each on 16 vCPUs (AMD EPYC, Intel Xeon).", "r²SCAN+rVV10 single point on a slab, with a search for lower electronic states, 2 runs (120 to 136 atoms): 295 to 349 s each on 16 vCPUs (AMD EPYC).", "optB88-vdW single point on a slab, with a search for lower electronic states, 2 runs (120 to 136 atoms): 85 to 112 s each on 16 vCPUs (AMD EPYC).", "RPBE single point on a slab, with a search for lower electronic states, 2 runs (120 to 136 atoms): 98 to 174 s each on 16 vCPUs (AMD EPYC, Intel Xeon).", "rev-vdW-DF2 force constants of an adsorbate by finite differences in the DFT code, 3 runs (136 atoms): 1,727 to 1,953 s each on 16 vCPUs (AMD EPYC)."]}